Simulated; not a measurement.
{"formula": "Y3Pt8Ag", "space_group": "R3m", "property": "optical response and colour of a metal", "method": {"name": "r²SCAN", "program": "dft", "known_error": "In our tests on 21 metals, its reflectance near 633 nm missed the measured one by 4 percentage points in the median, but by 19 to 28 in copper, TiN and AuAl₂, and in an earlier test by 38 in VN."}, "notes": ["The spectrum is that of independent particles, without local fields or spin–orbit coupling. The free electrons' damping isn't calculated, but taken as 0.1 eV. The transitions between bands are smeared by 0.1 eV, and their lifetimes, which would smooth peaks and dips, are left out.", "A reflectance is a flat surface's at normal incidence, and the colour is that of its mirror reflection in daylight. They and ε are means over polarisations. The film is free-standing and has that mean ε, and the sunlight is AM1.5G. The sphere is far smaller than the wavelength, and a value for a range is a mean over photon energy. The dip is the lowest clear local minimum from 390 to 750 nm, and its place is only rough.", "The lowest plasmon is taken as the first energy at which ε₁ rises through zero with an ε₂ under 2, or under 5 if that zero is sharp."], "values": {"unscreened_plasma_energy_of_free_electrons_eV": 3.96, "least_unscreened_plasma_energy_over_polarisations_eV": 3.9, "polarisation_of_plasmon_and_onset": "none, as they are those of the mean ε", "lowest_plasmon_eV": null, "interband_onset_eV": null, "reflectance_percent": {"450 nm": 61, "550 nm": 59, "633 nm": 52, "650 nm": 51}, "permittivity_at_633_nm": {"ε1": 5.6, "ε2": 22}, "dip_in_reflectance": {"wavelength_nm": 700, "reflectance_percent": 51}, "interband_ε2": {"0.5 eV": 71, "0.75 eV": 53, "1 eV": 39, "1.25 eV": 28, "1.5 eV": 20, "2 eV": 23, "3 eV": 12, "5 eV": 6.7}, "colour_CIELAB": {"L*": 81, "a*": -5, "b*": -2, "C*": 5}, "sunlight_absorbed_by_an_opaque_piece_percent": 39, "daylight_through_a_10_nm_film_percent": 17, "width_of_hyperbolic_range_eV": 0.0, "absorption_of_a_small_sphere_in_water_um2_per_um3": {"400 to 700 nm": 14, "700 to 1350 nm": 5.6}, "mean_interband_ε2_from_800_to_2500_nm": 40}, "structure": {"cell": {"a": 5.366, "c": 26.394}, "sites": [["Y", "3a", 0, 0, 0], ["Y", "3a", 0, 0, 0.13], ["Y", "3a", 0, 0, 0.5182], ["Pt", "3a", 0, 0, 0.3198], ["Pt", "3a", 0, 0, 0.8199], ["Pt", "9b", 0.1665, 0.8335, 0.4042], ["Pt", "9b", 0.1682, 0.8318, 0.9026], ["Ag", "3a", 0, 0, 0.637]], "relaxed_in": "r²SCAN", "starting_structure": "a calculated one from the Alexandria database"}, "ground_state": {"method": "r²SCAN", "program": "dft", "energy_above_hull_meV_per_atom": 2, "magnetic_order": "none"}, "notes_on_the_results": {"notes": ["The free electrons' plasma energy is 3.96 eV (3.9 across c and 4.1 along c). The mean ε₁ first rises through zero at 1.59 eV, but with an ε₂ of 19 that is too damped to count as a plasmon. The mean ε has no plasmon up to 24 eV.", "Up to 8 eV, the mean ε₂ of the transitions between bands has a local peak of 28 at 2.2 eV. It is already over 1 at 0.3 eV, the lowest energy that is looked at, so no onset is given.", "At 633 nm, depending on the polarisation, it reflects 53% across c and 50% along c, a contrast of 3 points.", "The absorption of a small sphere of it in water has no strong, clear peak between 0.5 and 5 eV, but rises to 71 μm² per μm³ by 5 eV. The sphere's plasmon needs ε₁ near −3.5 and a small ε₂.", "From 5.42 eV to 5.74 eV, ε₁ is negative for one polarisation and positive for another, and that is the widest of several such stretches. But to count as hyperbolic it has to be larger in size than ε₂ in both, and no such range is 0.05 eV wide. Within that stretch it comes nearest at 5.48 eV, where ε is −0.32 + 6.0i across c and 0.30 + 5.4i along c."]}, "run_times": {"this_property": ["r²SCAN single point with independent-particle optics (12 atoms, 256 k-points, 219 bands, k·p interpolation between the k-points): 5.4 min on 4 vCPUs (Intel Xeon)."]}}